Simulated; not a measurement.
{"formula": "CrRh5Zn2", "space_group": "I4/mmm", "property": "relaxed structure and formation energy", "method": {"name": "r²SCAN", "program": "dft", "known_error": "On magnetic metals in our tests, it missed measured formation enthalpies by 0.08 eV per atom and volumes by 2% on average. Its competing phases and elements may have used any of our builds. Put on one zero, their energies agreed within 0.13 meV per atom in nine of ten, but about one magnetic run in fifty ended in another state."}, "notes": ["A learned potential took the relaxation's first steps, and DFT finished it. No distortion of lower symmetry was looked for, except any that an order of spins or orbitals brings, so the crystal may be unstable against one.", "The hull is built from a list of measured and predicted phases of these elements, in the same method. Most of those were relaxed by a learned potential and then loosely by DFT, which in a few left the potential's cell as it was.", "In our tests the cohesive energies of 22 transition metals missed by 0.4 eV per atom on average, and a compound carries its elements' errors in proportion.", "The states at the Fermi level are averaged over about 0.1 eV.", "A label such as Rh1 counts that element's sites, in the structure's order.", "The formation energy is relative to antiferromagnetic bcc Cr, fcc Rh and hcp Zn.", "Our list of phases has no other structure of this formula, so none was compared.", "r²SCAN puts the magnetic metals Cr, Fe and Co too low in energy beside many of their compounds, so one that has been made can seem unstable, most of all where that element is among its competing phases. In our tests, the formation energies of CoSb, Co₂P, Zr₂Co, HfCo₂, FeGe, FeSi and Cr₃Si lay about 0.1 to 0.2 eV per atom above measured ones, but those of Pt's alloys with Cr or Fe (CrPt₃, FePt, FePt₃ and Fe₃Pt) lay about as far below.", "r²SCAN can give a metal moments that are too large, or that the real one lacks, and can choose the wrong order."], "structure": {"cell": {"a": 3.891, "c": 14.235}, "sites": [["Cr", "2a", 0, 0, 0], ["Rh", "2b", 0, 0, 0.5], ["Rh", "8g", 0, 0.5, 0.1257], ["Zn", "4e", 0, 0, 0.2495]], "relaxed_in": "r²SCAN", "before_relaxation": {"source": "a calculated one from the Alexandria database", "space_group": "I4/mmm", "cell": {"a": 3.909, "c": 14.461}, "sites": [["Cr", "2a", 0, 0, 0], ["Rh", "2b", 0, 0, 0.5], ["Rh", "8g", 0, 0.5, 0.1242], ["Zn", "4e", 0, 0, 0.2498]]}}, "values": {"formation_energy_eV_per_atom": -0.249, "energy_above_hull_meV_per_atom": 46, "cohesive_energy_eV_per_atom": 4.45, "band_gap_eV": 0.0, "states_at_fermi_level_per_eV_per_atom": 0.64, "unenhanced_sommerfeld_coefficient_mJ_per_K2_per_mol_of_atoms": 1.51, "density_g_per_cm3": 10.74, "volume_Å3_per_atom": 13.47, "magnetic_order": "ferromagnetic", "kind_of_order_is_decided_in_this_method": true, "net_moment_μB_per_formula_unit": 1.8, "dimensions_of_bonding": 3, "is_polar": false, "nearest_neighbours_Å": {"Rh–Zn": 2.63, "Cr–Rh": 2.64, "Rh–Rh": 2.64}, "neighbours": {"Cr": "12 Rh (8 at 2.64 and 4 at 2.75 Å) [cuboctahedron]", "Rh1": "8 Rh at 2.64 Å and 4 Cr at 2.75 Å [cuboctahedron]", "Rh2": "4 Zn (2 at 2.63 and 2 at 2.64 Å), 2 Cr at 2.64 Å and 6 Rh (2 at 2.64 and 4 at 2.75 Å) [cuboctahedron]", "Zn": "8 Rh (4 at 2.63 and 4 at 2.64 Å) and 4 Zn at 2.75 Å [cuboctahedron]"}, "shortest_distances_of_other_pairs_Å": {"Cr–Zn": 3.55, "Cr–Cr": 3.89}, "lowest_mixture_of_other_formulas": [{"formula": "CrRh3", "space_group": "Pm-3m", "share_of_atoms": 0.5, "formation_energy_eV_per_atom": -0.155, "structure_is_from": "the Materials Project"}, {"formula": "RhZn", "space_group": "Pm-3m", "share_of_atoms": 0.5, "formation_energy_eV_per_atom": -0.436, "structure_is_from": "the Materials Project"}], "energy_above_that_mixture_meV_per_atom": 46}, "run_times": {"relaxation_and_ground_state": ["The learned potential PET-OMat, first guess at the structure, which DFT may not use (8 atoms): 7 s on 4 vCPUs (AMD EPYC).", "r²SCAN single point, 7 runs: from 9 s (8 atoms, 400 k-points, light settings) to 25 s (8 atoms, 800 k-points, spin-polarised) on 4 vCPUs (AMD EPYC), summing to 1.7 min.", "r²SCAN single point, 5 runs (spin-polarised): from 13 s (16 atoms, 200 k-points, light settings) to 37 s (32 atoms, 200 k-points) on 16 vCPUs (AMD EPYC), summing to 1.8 min.", "r²SCAN relaxation, 3 runs (spin-polarised): from 11 s (8 atoms, 400 k-points, 6 steps) to 83 s (32 atoms, 200 k-points, 4 steps) on 16 vCPUs (AMD EPYC), summing to 2.0 min.", "r²SCAN single point with band energies (8 atoms, 800 k-points, bands at 184 k-points, spin-polarised): 20 s on 16 vCPUs (Intel Xeon).", "Together these used 74 vCPU-minutes."]}}